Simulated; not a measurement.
{"compound": "Al2(C5H8N3)2(Me)4", "formula": "C14H28Al2N6", "g_per_mol": 334.4, "ligands_with_charges_guessed_from_their_bond_lengths": {"C5H8N3": "C1CN2CC[N-]C2=N1, bound by 2 N to 2 metal atoms", "Me": "[CH3-], bound by 1 C"}, "crystal": "The start is a measured structure (at 173 K, Khalaf et al., 2008, doi:10.1039/b806510a; COD 7004392). Some of its sites were disordered, and only one of each was kept. As it's used here, it's in P-1 and is made of molecules, with 2 C14H28Al2N6 in a primitive cell.", "method": "Plane-wave PAW DFT in VASP 6.6.1, at 520 eV, without spin–orbit coupling. rev-vdW-DF2 relaxed the crystal, with its cell and in its starting symmetry unless a mode at Γ proved clearly unstable, and the free molecule. r²SCAN-D4, r²SCAN+rVV10 and, in all but the dearest crystals, PBE0-D4 are single points on those structures. The compound is taken to stay this crystal and to evaporate whole: melting, other crystal forms, the loss of a ligand and decomposition weren't calculated, so a value doesn't show that it can be sublimed. Each molecule is in a cube that keeps it over 9 Å from its images, with a dipole correction. The crystal's k-mesh is 2×2×2 for its energies, in a primitive cell of 8.3×10.1×12.3 Å. PBE0's exact exchange is cut off at 7 Å in both phases. No other size of molecule was tried in the vapour. Its vibrations weren't calculated, so it has no vapour pressure, and the crystal's stability is untested.", "known_errors": ["In a check against measurements, rev-vdW-DF2 met our marks for enthalpies and temperatures, but missed our mark for changes between like compounds. They're mostly halides, carbonyls, cyclopentadienyls and β-diketonates, with no amide or alkoxide. Some vibrations, single points and gases' shapes were redone after its first scores.", "On 69 measured crystals the enthalpy's mean error was 13% in rev-vdW-DF2, 13% in r²SCAN-D4, 19% in r²SCAN+rVV10 and 11% in PBE0-D4, with biases of +8%, +3%, +17% and +3%. Part of that is the measurements', as two of one compound differ by 13% on average, in the 39 that have several. In rev-vdW-DF2 the change between 92 like pairs was off by 14 kJ/mol (81% of its mean size), with the right sign in 40 of the 53 changes of 10 kJ/mol or more.", "On 29, the kelvins at which a measured pressure is reached were off by 8%, 12%, 8% and 12%, in that order of methods, and the pressures by a mean 1.0, 1.6, 1.0 and 1.7 powers of ten. For the 16 metal-organics, hypothetical packings included, log10 of the calculated pressure over the measured one averaged +1.2, +1.9, +0.1 and +2.4, and 9 M(acac)3's entropies of sublimation were 12 to 20% too high, which r²SCAN+rVV10's high enthalpies offset.", "Hypothetical packings were off by 24% in 25 enthalpies and 15% in 6 temperatures, in rev-vdW-DF2. The worst temperature, ZrBr4's, was off by -44%.", "A second DFT program, our DFT code, repeated 44 early crystals' static energies on the same structures. It differed by a mean 1.5% in r²SCAN+rVV10, but was always lower in rev-vdW-DF2: by 4 to 7% for compounds with carbon, and by up to 18% for halides.", "In small crystals, 680 eV (six tested) or finer grids (five) moved the static energies by 0.6% at most. Another 3 Å on the least vacuum and the mesh's least repeat (eleven) moved them by up to 0.3%, or 2% in SbI3. A larger cell for the vibrations moved six crystals' entropies by up to 1.6%, and their lowest optical modes by up to 7%, but in 39 whose first cell had forces of over 0.04 eV/Å it moved the entropy by up to 6%, and in 17 of those a low mode by 10 to 58%. ", "For a random 30 early molecules of over 35 atoms, a longer search of the gas's shapes, from another seed, gained at most 0.6 kJ/mol (0.3% of the static energy). "], "spin": {"net_unpaired_electrons": "0", "about": "No other spin of the crystal's own molecule was calculated. The monomer's spin was chosen separately."}, "sublimation": [{"change": "Al2(C5H8N3)2(Me)4, crystal → Al2(C5H8N3)2(Me)4, gas", "static_energy_kJ_per_mol": {"rev-vdW-DF2": 152.9, "r²SCAN-D4": 140.3, "r²SCAN+rVV10": 157.6, "PBE0-D4": 133.9, "range": "23.7 kJ/mol, 16% of their mean size"}, "enthalpy_at_298_K_kJ_per_mol_guessed_as_2RT_less": {"rev-vdW-DF2": 148.0, "r²SCAN-D4": 135.4, "r²SCAN+rVV10": 152.6, "PBE0-D4": 129.0, "range": "23.6 kJ/mol, 17% of their mean size"}}, {"change": "1/2 Al2(C5H8N3)2(Me)4, crystal → AlC7H14N3 (the monomer), gas", "static_energy_kJ_per_mol": {"rev-vdW-DF2": 206.5, "r²SCAN-D4": 206.7, "r²SCAN+rVV10": 215.8, "PBE0-D4": 204.1, "range": "11.7 kJ/mol, 6% of their mean size"}, "enthalpy_at_298_K_kJ_per_mol_guessed_as_2RT_less": {"rev-vdW-DF2": 201.5, "r²SCAN-D4": 201.8, "r²SCAN+rVV10": 210.9, "PBE0-D4": 199.2, "range": "11.7 kJ/mol, 6% of their mean size"}}], "parts_of_the_first_static_energy_kJ_per_mol": {"parting_the_rigid_molecules_in_rev-vdW-DF2": 161.9, "their_relaxing_in_the_gas_in_rev-vdW-DF2": -8.9, "the_D4_term_of_r²SCAN-D4": 86.3, "the_D4_term_of_PBE0-D4": 141.6}, "in_rev-vdW-DF2": {"mean_bonds_Å": {"measured": {"Al–N": 1.91, "Al–C": 1.97}, "relaxed_crystal": {"Al–N": 1.926, "Al–C": 1.989}, "gas": {"Al–N": 1.932, "Al–C": 1.981}}, "crystal": {"density_g_per_cm3": 1.284, "short_contacts_between_molecules_Å": {"C···H": 2.51, "N···H": 2.57, "H···H": 2.17, "Al···C": 4.09}, "space_group": "P-1", "hall_symbol": "-P 1", "cell_Å_and_degrees": [8.321, 10.094, 12.272, 100.861, 104.226, 113.824], "fractional_sites": "Al 0.2678 0.4131 0.7401; Al 0.2146 0.0510 0.8483; N 0.6981 0.2915 0.7771; N 0.7616 0.0075 0.5740; N 0.4762 0.3716 0.7538; N 0.0401 0.2267 0.6407; N 0.4377 0.1449 0.8123; N 0.9986 0.0127 0.7177; C 0.5225 0.2664 0.7802; C 0.9472 0.0897 0.6514; C 0.8031 0.4536 0.7916; C 0.7466 0.0723 0.4776; C 0.7610 0.2113 0.8508; C 0.7022 0.8461 0.5598; C 0.6409 0.4841 0.7345; C 0.9038 0.2381 0.5426; C 0.5702 0.0795 0.8334; C 0.8272 0.8614 0.6817; C 0.2572 0.4949 0.8968; C 0.2950 0.5517 0.6416; C 0.2403 0.1765 0.0030; C 0.1781 0.8414 0.8401; H 0.9072 0.4765 0.7477; H 0.8771 0.5221 0.8873; H 0.6065 0.0635 0.4413; H 0.7759 0.0139 0.4049; H 0.8355 0.2860 0.9450; H 0.8532 0.1718 0.8214; H 0.7349 0.7935 0.4861; H 0.5510 0.7804 0.5431; H 0.6702 0.6018 0.7761; H 0.6120 0.4636 0.6381; H 0.9726 0.2890 0.4842; H 0.8479 0.3114 0.5794; H 0.5735 0.0406 0.9112; H 0.5257 0.9799 0.7555; H 0.7565 0.8617 0.7472; H 0.8649 0.7687 0.6778; H 0.1462 0.4120 0.9192; H 0.2299 0.5933 0.8971; H 0.3914 0.5379 0.9704; H 0.4154 0.6669 0.6926; H 0.1697 0.5687 0.6150; H 0.3168 0.5104 0.5589; H 0.3476 0.1737 0.0754; H 0.1072 0.1311 0.0203; H 0.2856 0.2979 0.0117; H 0.1487 0.7701 0.7500; H 0.0591 0.7792 0.8671; H 0.3015 0.8408 0.8989"}, "gas": {"Al2(C5H8N3)2(Me)4": {"search": "The learned potential OrbMol-v2 relaxed 16 shaken starts, with any groups turned, and no other isomer tried. DFT relaxed the shape that it has in the crystal's start, and the potential's lowest. They ended within 0.3 kJ/mol.", "ligand_atoms_at_bonding_distance": "Al has 2 C and 2 N (×2)", "dipole_D": 5.08, "structure_Å": "Al 0.354 -1.197 1.740; Al 0.642 1.863 -0.698; N -3.082 0.859 0.750; N 2.059 -1.836 -1.942; N -1.192 -0.040 1.650; N 0.732 -1.658 -0.098; N -1.167 1.247 -0.425; N 1.612 0.295 -1.275; C -1.708 0.655 0.640; C 1.437 -1.001 -1.019; C -3.397 0.732 2.168; C 1.318 -3.091 -1.922; C -3.402 2.001 -0.098; C 2.340 -1.024 -3.119; C -2.315 -0.277 2.600; C 0.837 -3.100 -0.459; C -2.308 1.842 -1.170; C 2.523 0.349 -2.449; C 1.970 -0.398 2.545; C -0.308 -2.862 2.598; C 1.277 2.697 0.975; C 0.600 3.064 -2.282; H -4.419 0.366 2.340; H -3.271 1.708 2.682; H 1.947 -3.955 -2.174; H 0.463 -3.047 -2.631; H -3.285 2.953 0.462; H -4.420 1.945 -0.507; H 1.472 -1.024 -3.813; H 3.235 -1.365 -3.659; H -1.989 -0.125 3.639; H -2.681 -1.313 2.503; H -0.129 -3.607 -0.332; H 1.575 -3.604 0.190; H -2.023 2.792 -1.638; H -2.645 1.150 -1.964; H 3.568 0.476 -2.111; H 2.266 1.186 -3.108; H 2.524 0.269 1.865; H 2.663 -1.205 2.845; H 1.755 0.187 3.456; H -0.601 -2.691 3.649; H 0.478 -3.638 2.628; H -1.183 -3.316 2.097; H 0.888 3.731 1.027; H 2.376 2.771 1.033; H 0.944 2.180 1.889; H 0.189 2.606 -3.200; H 1.608 3.438 -2.535; H -0.005 3.967 -2.080"}, "AlC7H14N3 (the monomer)": {"search": "The learned potential OrbMol-v2 relaxed 32 shaken starts, with its groups turned and its ligands swung about the metal. DFT relaxed the shape that it has in the crystal's start, and the potential's lowest. The second ended lower, by 39.1 kJ/mol. A longer search with the potential, from another seed, then proposed a form. DFT relaxed that, which gained under 0.3 kJ/mol, if anything.", "net_unpaired_electrons": 0, "ligand_atoms_at_bonding_distance": "Al has 2 C and 2 N", "dipole_D": 3.97, "structure_Å": "Al -0.814 0.668 -1.220; N 0.293 1.182 0.359; N -1.029 -0.717 0.202; N 0.846 -0.719 1.575; C -0.043 -0.034 0.776; C -2.385 1.789 -1.558; C 0.338 -0.015 -2.666; C 1.638 1.414 0.918; C 2.120 0.002 1.387; C -0.817 -2.113 0.626; C 0.634 -2.134 1.210; H -3.125 1.275 -2.195; H -2.115 2.725 -2.075; H -2.895 2.066 -0.621; H 0.783 0.803 -3.258; H -0.224 -0.644 -3.378; H 1.173 -0.628 -2.284; H 2.316 1.848 0.169; H 1.585 2.112 1.771; H 2.715 -0.499 0.596; H 2.717 0.038 2.308; H -0.927 -2.811 -0.216; H -1.554 -2.396 1.399; H 0.738 -2.805 2.073; H 1.371 -2.430 0.436"}}}, "run_times": ["r²SCAN single point on a molecule, to choose its spin, in VASP, 2 runs (25 to 50 atoms): 36 to 51 s each on 16 vCPUs (AMD EPYC).", "rev-vdW-DF2 relaxation of a crystal and its cell in VASP (100 atoms): 748 s on 16 vCPUs (AMD EPYC).", "single points on a crystal, up to r²SCAN+rVV10, in VASP (100 atoms): 434 s on 16 vCPUs (Intel Xeon).", "single points on a crystal, up to PBE0, in VASP (100 atoms): 4,413 s on 16 vCPUs (AMD EPYC).", "rev-vdW-DF2 single point on a molecule in its crystal's shape, in VASP (50 atoms): 123 s on 16 vCPUs (AMD EPYC).", "a search of a molecule's shapes, with the learned potential OrbMol-v2, 4 runs (25 to 50 atoms): 33 to 102 s each on 8 vCPUs (Intel Xeon).", "rev-vdW-DF2 relaxation of a molecule in VASP, 5 runs (25 to 50 atoms): 244 to 1,008 s each on 16 vCPUs (AMD EPYC, Intel Xeon).", "single points on a molecule, up to r²SCAN+rVV10, in VASP, 2 runs (25 to 50 atoms): 230 to 469 s each on 16 vCPUs (AMD EPYC).", "single points on a molecule, up to PBE0, in VASP, 2 runs (25 to 50 atoms): 86 to 535 s each on 16 vCPUs (AMD EPYC)."]}